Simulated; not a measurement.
{"formula": "C12H16B2Mg", "space_group": "P2_1/c", "property": "electric field gradients and quadrupole couplings", "method": {"name": "r²SCAN+rVV10", "program": "dft", "known_error": "In our tests on 74 crystals, 83 quadrupole couplings of various elements lay typically 10% from the measured ones, and within 25% four times in five, though small ones can be far off."}, "notes": ["The gradients are for atoms at rest. Vzz is the tensor's principal value of largest size. A coupling is the size of eQVzz/h, for the isotope's tabulated quadrupole moment Q (Stone, IAEA, INDC(NDS)-0833, 2021). A site's number counts its element's sites in the structure's order.", "Our tests had no ²H. Where water or a CH₃, NH₃ or NH₄ group turns, a measured coupling is an average, and can be far smaller.", "The remaining notes are on the crystal's structure and ground state.", "In a crystal of molecules, the gap in r²SCAN+rVV10 was typically 35 to 45% narrower than by G₀W₀ in our tests."], "values": {"sites": {"Mg": {"Vzz_1e21_V_per_m2": -1.66, "asymmetry": 0.43, "isotope": "25Mg", "quadrupole_coupling_size_MHz": 7.97, "highest_NQR_line_MHz": 2.31}, "B": {"Vzz_1e21_V_per_m2": 3.17, "asymmetry": 0.05, "Vzz_axis": "at 87° to its shortest bond (to C)", "isotope": "11B", "quadrupole_coupling_size_MHz": 3.11, "highest_NQR_line_MHz": 1.56}, "C1": {"Vzz_1e21_V_per_m2": 3.26, "asymmetry": 0.71}, "C2": {"Vzz_1e21_V_per_m2": 3.64, "asymmetry": 0.09}, "C3": {"Vzz_1e21_V_per_m2": 2.03, "asymmetry": 0.04}, "C4": {"Vzz_1e21_V_per_m2": 3.42, "asymmetry": 0.15}, "C5": {"Vzz_1e21_V_per_m2": 3.17, "asymmetry": 0.76}, "C6": {"Vzz_1e21_V_per_m2": -1.41, "asymmetry": 0.17}, "H1": {"Vzz_1e21_V_per_m2": 2.8, "asymmetry": 0.05, "isotope": "2H", "quadrupole_coupling_size_MHz": 0.193, "highest_NQR_line_MHz": 0.147}, "H2": {"Vzz_1e21_V_per_m2": 2.86, "asymmetry": 0.03, "isotope": "2H", "quadrupole_coupling_size_MHz": 0.197, "highest_NQR_line_MHz": 0.15}, "H3": {"Vzz_1e21_V_per_m2": 2.9, "asymmetry": 0.08, "isotope": "2H", "quadrupole_coupling_size_MHz": 0.2, "highest_NQR_line_MHz": 0.154}, "H4": {"Vzz_1e21_V_per_m2": 2.81, "asymmetry": 0.04, "isotope": "2H", "quadrupole_coupling_size_MHz": 0.194, "highest_NQR_line_MHz": 0.148}, "H5": {"Vzz_1e21_V_per_m2": 2.86, "asymmetry": 0.03, "isotope": "2H", "quadrupole_coupling_size_MHz": 0.198, "highest_NQR_line_MHz": 0.15}, "H6": {"Vzz_1e21_V_per_m2": 2.81, "asymmetry": 0.02, "isotope": "2H", "quadrupole_coupling_size_MHz": 0.194, "highest_NQR_line_MHz": 0.147}, "H7": {"Vzz_1e21_V_per_m2": 2.85, "asymmetry": 0.02, "isotope": "2H", "quadrupole_coupling_size_MHz": 0.197, "highest_NQR_line_MHz": 0.148}, "H8": {"Vzz_1e21_V_per_m2": 2.85, "asymmetry": 0.01, "isotope": "2H", "quadrupole_coupling_size_MHz": 0.197, "highest_NQR_line_MHz": 0.148}}}, "structure": {"cell": {"a": 6.411, "b": 8.165, "c": 11.44, "beta": 101.41}, "sites": [["Mg", "2a", 0, 0, 0], ["B", "4e", 0.2098, 0.2437, 0.9802], ["C", "4e", 0.0249, 0.7138, 0.0272], ["C", "4e", 0.0709, 0.0532, 0.8043], ["C", "4e", 0.1393, 0.6056, 0.7], ["C", "4e", 0.1847, 0.7207, 0.6168], ["C", "4e", 0.2416, 0.112, 0.8906], ["C", "4e", 0.3954, 0.1851, 0.5795], ["H", "4e", 0.0973, 0.5388, 0.2402], ["H", "4e", 0.078, 0.6293, 0.9655], ["H", "4e", 0.2672, 0.5554, 0.7664], ["H", "4e", 0.35, 0.7556, 0.6222], ["H", "4e", 0.3964, 0.0584, 0.8882], ["H", "4e", 0.372, 0.2158, 0.6693], ["H", "4e", 0.4001, 0.051, 0.5766], ["H", "4e", 0.5531, 0.2299, 0.5722]], "relaxed_in": "r²SCAN+rVV10", "starting_structure": "a measured one from the Crystallography Open Database"}, "ground_state": {"method": "r²SCAN+rVV10", "program": "dft", "energy_above_hull_meV_per_atom": 109, "magnetic_order": "none"}, "notes_on_the_results": {"notes": ["Among the atoms of B, Vzz lies along 2 different directions.", "By Löwdin's projections, B's p orbital along the axis of Vzz holds 0.61 electrons, and the two across it 0.82 each on average. These counts move charge from anions to cations, so they compare only between sites with like neighbours, and to about 0.03 electron. In our tests such counts followed large changes of a gradient, but not always those of about 10%.", "The remaining notes are on the crystal's structure and ground state.", "Its volume ends 8% smaller than in the measured structure from which it began. The calculation leaves out thermal and zero-point expansion."]}, "run_times": {"this_property": ["r²SCAN+rVV10 single point with electric field gradients (62 atoms, 72 k-points): 13 s on 16 vCPUs (AMD EPYC).", "r²SCAN+rVV10 single point (62 atoms, 72 k-points): 26 s on 16 vCPUs (AMD EPYC).", "Together these used 10 vCPU-minutes."]}}